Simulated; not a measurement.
{"formula": "Pb2GdAl3O8", "space_group": "Pn-3m", "property": "refractive index and optical absorption", "method": {"name": "r²SCAN by independent particles, moved to HSE06's gap, without excitons, local fields, phonons or spin–orbit coupling", "program": "dft", "known_error": "We have no test on magnets, and in our tests on 54 other crystals with direct gaps over 1.2 eV, it missed the refractive index measured below the gap by 3% on average."}, "notes": ["In a magnet one shift for all transitions is crude, and those within an ion's own shell, which colour many such crystals, are missing. If p, d or f levels of Pb form a band edge, spin–orbit coupling mixes them, which can brighten a weak or forbidden transition, though not one that parity forbids. r²SCAN misplaces the f levels of Gd, so the transitions from or to them are unreliable.", "Spin–orbit coupling, which is left out, narrows the band gap by an estimated 0.51 eV, and may move the onsets by as much.", "The onsets share the error of HSE06's gap. In our tests on 56 compounds of Tl, Pb or Bi, HSE06 without spin–orbit coupling missed the measured gap by 0.5 eV on average, and was usually too wide.", "Coordinates of k are in the reciprocal axes of the conventional cell.", "The remaining notes are on the crystal's structure and ground state.", "The gap in r²SCAN is typically 20 to 30% too narrow, by our tests.", "With spin–orbit coupling a gap in r²SCAN is usually too narrow, so it needn't be nearer the real one than the gap without.", "r²SCAN can choose the wrong magnetic order, or give one to a crystal that really has none."], "caution": "The crystal's structure or ground state is in some doubt; see the notes after the results.", "values": {"refractive_index_at_long_wavelengths": 1.91, "electronic_permittivity": 3.64, "refractive_index_at_589_nm": 1.95, "abbe_number": 28, "onset_of_direct_absorption_at_1_per_μm_eV": 4.48, "onset_above_band_gap_eV": 0.42, "onset_of_direct_absorption_at_10_per_μm_eV": 5.04, "direct_absorption_at_589_nm_per_μm": 0, "efficiency_of_an_ideal_solar_cell_0.5_μm_thick_by_direct_absorption_percent": 0.0}, "structure": {"origin_choice": 2, "cell": {"a": 9.484}, "sites": [["Pb", "8e", 0.3836, 0.3836, 0.3836], ["Gd", "4b", 0, 0, 0], ["Al", "12f", 0.5, 0.25, 0.75], ["O", "8e", 0.1393, 0.1393, 0.1393], ["O", "24k", 0.0923, 0.0923, 0.7641]], "relaxed_in": "r²SCAN", "starting_structure": "a measured one from the Crystallography Open Database"}, "ground_state": {"method": "r²SCAN", "program": "dft", "energy_above_hull_meV_per_atom": 22, "magnetic_order": "ferromagnetic", "kind_of_order_is_decided_in_this_method": false}, "notes_on_the_results": {"notes": ["Every transition is moved up by 0.80 eV, which makes the least direct gap 4.37 eV, as in HSE06. The band gap in HSE06 is 4.06 eV, and without phonons nothing is absorbed between the two.", "The transition across r²SCAN's least direct gap, at a point near k = (0.49, 0.4, 0.38), is weak: its Kane energy 2|p|²/m is 0.11 eV, as a mean over polarisations. That is summed over the 3 transitions within about 0.03 eV of the lowest. The first transition at that point whose mean Kane energy is 1 eV or more lies 0.70 eV higher.", "Up to 11 eV, the mean ε₂, smoothed by 0.1 eV, has peaks of 5.9 at 7.1 eV, 3.7 at 8.8 eV and 2.7 at 9.9 eV.", "The remaining notes are on the crystal's structure and ground state.", "The magnetic order is undecided, since the lowest states are too close to rank with confidence.", "The ground state's band edges weren't searched for again with spin–orbit coupling, so its gap with that may be too wide."]}, "run_times": {"this_property": ["HSE06 single point with band energies (56 atoms, 2×2×2 k-mesh, bands at 1 k-point, spin-polarised): 51 s on 32 vCPUs (AMD EPYC).", "r²SCAN single point with independent-particle optics (56 atoms, 54 k-points, 445 bands, k·p interpolation between the k-points, spin-polarised): 2.0 min on 16 vCPUs (AMD EPYC).", "r²SCAN single point with independent-particle optics (56 atoms, 54 k-points, 1 k-point for the optics, 147 empty bands, spin-polarised): 1.9 min on 16 vCPUs (AMD EPYC).", "Together these used 90 vCPU-minutes."]}}